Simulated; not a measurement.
{"formula": "RbCa2Ta3O10", "space_group": "P4/mmm", "property": "quasiparticle band gap", "method": {"name": "G₀W₀ from r²SCAN, without phonons or spin–orbit coupling, but for the values that name the coupling", "program": "dft", "known_error": "In our tests on 47 oxides of early transition metals, G₀W₀ from r²SCAN was nearly always too wide: by 0.3 eV on average against ten band gaps, and by 1.2 against 37 edges of absorption. With Ti, V or Cr that is probably partly because our basis is incomplete."}, "notes": ["For the gap with spin–orbit coupling, each band edge is moved as the coupling moves it in r²SCAN.", "Excitons absorb light below this gap: by some tens of meV in a covalent semiconductor, by up to several tenths of an eV in an oxide, and by 1 to 4 eV where molecular ions or separate groups, such as NO₂⁻ or VO₄³⁻, hold them.", "The DFT code gives the quasiparticle levels, and our own scripts extrapolate them in plane waves and k-points and interpolate them onto a denser mesh of k-points."], "values": {"band_gap_eV": 4.3, "gap_type": "indirect", "valence_top_at": "A", "conduction_bottom_at": "Z", "least_direct_gap_eV": 4.78, "least_direct_gap_at": "Γ", "numerical_error_eV": 0.11, "quasiparticle_weight_at_valence_top": 0.76, "quasiparticle_weight_at_conduction_bottom": 0.82, "gap_between_the_same_states_in_r²SCAN_eV": 2.73, "gap_between_the_same_states_with_bare_exchange_eV": 12.7, "band_gap_with_spin_orbit_eV": 4.28, "least_direct_gap_with_spin_orbit_eV": 4.72}, "structure": {"cell": {"a": 3.902, "c": 15.117}, "sites": [["Rb", "1a", 0, 0, 0], ["Ca", "2g", 0, 0, 0.3501], ["Ta", "1d", 0.5, 0.5, 0.5], ["Ta", "2h", 0.5, 0.5, 0.219], ["O", "2e", 0, 0.5, 0.5], ["O", "2h", 0.5, 0.5, 0.1014], ["O", "2h", 0.5, 0.5, 0.371], ["O", "4i", 0, 0.5, 0.2472]], "relaxed_in": "r²SCAN", "starting_structure": "a measured one from the Crystallography Open Database"}, "ground_state": {"method": "r²SCAN", "program": "dft", "energy_above_hull_meV_per_atom": 38, "band_gap_eV": 2.73, "band_gap_with_spin_orbit_eV": 2.71, "magnetic_order": "none"}, "notes_on_the_results": {"notes": ["On 36 k-points, with the screening and the empty bands cut off at 100 eV, G₀W₀'s gap is an unconverged 3.90 eV. Extrapolating the mesh, from 16 and 36 points, changes that by −0.02 eV. Extrapolating the basis, by runs with harder PAW files and cutoffs of up to 260 eV on a coarser mesh, and by a remainder that is fitted to higher cutoffs in small cells, changes it by +0.41 eV. An edge lies between the mesh's points, where the correction is interpolated. The numerical error is about ±0.11 eV, mostly from the basis.", "Spin–orbit coupling changes r²SCAN's gap by under 0.02 eV."]}, "run_times": {"this_property": ["G₀W₀@r²SCAN quasiparticle energies with their ground state, 4 runs (16 atoms): from 26 s (4 k-points, 587 bands, 100 eV screening cutoff) to 2.8 min (4 k-points, 1,193 bands, 165 eV screening cutoff) on 4 vCPUs (Intel Xeon), summing to 5.7 min.", "G₀W₀@r²SCAN quasiparticle energies with their ground state, 2 runs (16 atoms): 42 s (36 k-points, 587 bands, 100 eV screening cutoff) and 1.9 min (4 k-points, 2,276 bands, 260 eV screening cutoff) on 16 vCPUs (Intel Xeon).", "r²SCAN single point with band energies (16 atoms, 36 k-points, bands at 7 k-points): 11 s on 4 vCPUs (Intel Xeon).", "r²SCAN+SOC single point with band energies (16 atoms, 36 k-points, with a search for the band edges over many further k-points): 37 s on 16 vCPUs (Intel Xeon).", "Together these used 75 vCPU-minutes."]}}